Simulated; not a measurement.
{"formula": "C17H16N2O4S", "space_group": "P-1", "property": "refractive index and optical absorption", "method": {"name": "r²SCAN+rVV10 by independent particles, moved to HSE06's gap, without excitons, local fields, phonons or spin–orbit coupling", "program": "dft", "known_error": "In our tests on three crystals of molecules or rare-gas atoms the refractive index was 6 to 9% too high, partly because their relaxed cells are denser than the measured ones."}, "notes": ["Local fields, which are strong in a molecule or a molecular ion, would lower the index most along its bonds, and can halve the birefringence, though they hardly changed a carbonate's.", "The onsets rest on HSE06's gap, which is too narrow in such crystals, and leave out excitons, which lower a real edge and so take back much of that error, or reverse it. In our two tests, that gap lay 0.3 and 0.4 eV above the measured edge of absorption.", "Coordinates of k are in the reciprocal axes of the conventional cell.", "The remaining notes are on the crystal's structure and ground state.", "In a crystal of molecules, the gap in r²SCAN+rVV10 was typically 35 to 45% narrower than by G₀W₀ in our tests."], "caution": "Some of these results are doubtful; see the notes after them.", "structure": {"cell": {"a": 7.609, "b": 9.223, "c": 11.613, "alpha": 70.34, "beta": 78.39, "gamma": 78.15}, "sites": [["C", "2i", 0.0136, 0.4155, 0.2264], ["C", "2i", 0.098, 0.2989, 0.1592], ["C", "2i", 0.1075, 0.5966, 0.5632], ["C", "2i", 0.1175, 0.5505, 0.1937], ["C", "2i", 0.2054, 0.0438, 0.9231], ["C", "2i", 0.2116, 0.0449, 0.8026], ["C", "2i", 0.2084, 0.0227, 0.5518], ["C", "2i", 0.2483, 0.4737, 0.6159], ["C", "2i", 0.2894, 0.4566, 0.7365], ["C", "2i", 0.2825, 0.916, 0.1389], ["C", "2i", 0.2927, 0.9173, 1.0084], ["C", "2i", 0.3048, 0.9181, 0.7637], ["C", "2i", 0.3085, 0.9156, 0.6382], ["C", "2i", 0.3517, 0.384, 0.5453], ["C", "2i", 0.3888, 0.7924, 0.9686], ["C", "2i", 0.394, 0.792, 0.8486], ["C", "2i", 0.4076, 0.8198, 0.4837], ["H", "2i", 0.0108, 0.21, 0.1822], ["H", "2i", 0.0538, 0.6312, 0.2456], ["H", "2i", 0.1132, 0.358, 0.0598], ["H", "2i", 0.1252, 0.6116, 0.0949], ["H", "2i", 0.1105, 0.1232, 0.5596], ["H", "2i", 0.1304, 0.1421, 0.952], ["H", "2i", 0.1419, 0.1444, 0.7384], ["H", "2i", 0.1629, 0.9929, 0.1642], ["H", "2i", 0.2315, 0.2451, 0.1851], ["H", "2i", 0.2553, 0.5072, 0.2157], ["H", "2i", 0.276, 0.799, 0.2032], ["H", "2i", 0.3204, 0.3987, 0.4546], ["H", "2i", 0.4021, 0.956, 0.1504], ["H", "2i", 0.4594, 0.6944, 0.0333], ["H", "2i", 0.4645, 0.6927, 0.8196], ["H", "2i", 0.4788, 0.7347, 0.332], ["O", "2i", 0.0029, 0.3332, 0.3568], ["O", "2i", 0.0879, 0.647, 0.4546], ["O", "2i", 0.1663, 0.5295, 0.8075], ["O", "2i", 0.4295, 0.3841, 0.7765], ["N", "2i", 0.4204, 0.7994, 0.5981], ["N", "2i", 0.4905, 0.2748, 0.5836], ["S", "2i", 0.2565, 0.9792, 0.4162]], "relaxed_in": "r²SCAN+rVV10", "starting_structure": "a measured one from the Crystallography Open Database"}, "values": {"refractive_index_at_long_wavelengths": 1.87, "electronic_permittivity": 3.5, "refractive_index_at_589_nm": 1.99, "refractive_index_at_589_nm_by_polarisation": {"at 39° from a": 1.56, "at 35° from c": 2.06, "at 44° from b": 2.28}, "birefringence_at_long_wavelengths": 0.525, "birefringence_at_589_nm": 0.723, "abbe_number": 6.1, "onset_of_direct_absorption_at_1_per_μm_eV": 2.82, "onset_above_band_gap_eV": 0.04, "onset_of_direct_absorption_at_10_per_μm_eV": 2.87, "direct_absorption_at_589_nm_per_μm": 0, "efficiency_of_an_ideal_solar_cell_0.5_μm_thick_by_direct_absorption_percent": 5.6}, "ground_state": {"method": "r²SCAN+rVV10", "program": "dft", "energy_above_hull_meV_per_atom": 198, "magnetic_order": "none"}, "notes_on_the_results": {"notes": ["Every transition is moved up by 0.65 eV, which makes the least direct gap 2.82 eV, as in HSE06. The band gap in HSE06 is 2.79 eV, and without phonons nothing is absorbed between the two.", "The transition across r²SCAN+rVV10's least direct gap, at the zone-boundary point k = (0, 0.5, 0.5), is weak: its Kane energy 2|p|²/m is 0.91 eV, as a mean over polarisations. The first transition at that point whose mean Kane energy is 1 eV or more lies 1.12 eV higher. But absorption is strong just above that gap, so the transition across the least direct gap doesn't describe the edge.", "Some polarisation reaches 1 per μm at 2.82 eV, but from 3.42 to 3.76 eV none does, and only at 3.91 eV do they all. The first polarisation lies at 46° from b and the last at 39° from a, 89° apart. In between, the strongest absorption falls back to 0.00 per μm, at 3.52 eV.", "Up to 10 eV, the mean ε₂, smoothed by 0.1 eV, has 5 peaks, of which the lowest in energy and the most prominent are 2.6 at 3.1 eV, 4.0 at 4.1 eV, 2.3 at 5.4 eV and 1.7 at 7.3 eV.", "Sunlight (AM1.5G) offers 3.2 mA/cm² above the band gap of 2.79 eV, of which a film 500 nm thick on a mirror, with no reflection at its front, absorbs 2.4. With only the radiative loss of a perfect absorber with that gap, a film's efficiency would be 5.6%.", "A weaker band lies below the main absorption, and the onset at 1 per μm may be either's.", "The remaining notes are on the crystal's structure and ground state.", "Its volume ends 7% smaller than in the measured structure from which it began. The calculation leaves out thermal and zero-point expansion."]}, "run_times": {"this_property": ["HSE06 single point with band energies (80 atoms, 12 k-points, bands at 6 k-points): 64 s on 32 vCPUs (Intel Xeon).", "r²SCAN+rVV10 single point with independent-particle optics (80 atoms, 24 k-points, 309 bands, k·p interpolation between the k-points): 1.7 min on 16 vCPUs (Intel Xeon).", "r²SCAN+rVV10 single point with independent-particle optics (80 atoms, 24 k-points, 1 k-point for the optics, 102 empty bands): 69 s on 16 vCPUs (Intel Xeon).", "Together these used 80 vCPU-minutes."]}}